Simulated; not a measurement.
{"formula": "WFe3", "space_group": "Immm", "property": "optical response and colour of a metal", "method": {"name": "r²SCAN", "program": "dft", "known_error": "In our tests on 21 metals, its reflectance near 633 nm missed the measured one by 4 percentage points in the median, but by 19 to 28 in copper, TiN and AuAl₂, and in an earlier test by 38 in VN."}, "notes": ["The spectrum is that of independent particles, without local fields or spin–orbit coupling. The free electrons' damping isn't calculated, but taken as 0.1 eV. The transitions between bands are smeared by 0.1 eV, and their lifetimes, which would smooth peaks and dips, are left out.", "A reflectance is a flat surface's at normal incidence, and the colour is that of its mirror reflection in daylight. They and ε are means over polarisations. The film is free-standing and has that mean ε, and the sunlight is AM1.5G. The sphere is far smaller than the wavelength, and a value for a range is a mean over photon energy. The dip is the lowest clear local minimum from 390 to 750 nm, and its place is only rough.", "These are the figures of the magnetic order that is given, and can change much with that order. The plasma energy and colour can be far off if the moments are false.", "The lowest plasmon is taken as the first energy at which ε₁ rises through zero with an ε₂ under 2, or under 5 if that zero is sharp. The strongest peak of energy loss can lie far higher. Over 8 eV ε₁ often grazes zero, so the plasmon can be many eV wide, and another zero could have counted. Its energy hasn't been tested against measurement.", "The remaining notes are on the crystal's structure and ground state.", "r²SCAN puts the magnetic metals Cr, Fe and Co too low in energy beside many of their compounds, so one that has been made can seem unstable, most of all where that element is among its competing phases.", "r²SCAN can give a metal moments that are too large, or that the real one lacks, and can choose the wrong order."], "structure": {"cell": {"a": 2.972, "b": 4.109, "c": 8.201}, "sites": [["W", "2a", 0, 0, 0], ["Fe", "2c", 0.5, 0.5, 0], ["Fe", "4j", 0.5, 0, 0.2544]], "relaxed_in": "r²SCAN", "starting_structure": "a calculated one from the Alexandria database"}, "values": {"unscreened_plasma_energy_of_free_electrons_eV": 4.64, "least_unscreened_plasma_energy_over_polarisations_eV": 4.3, "polarisation_of_plasmon_and_onset": "along b", "lowest_plasmon_eV": 17.33, "interband_onset_eV": null, "reflectance_percent": {"450 nm": 55, "550 nm": 57, "633 nm": 57, "650 nm": 58}, "permittivity_at_633_nm": {"ε1": 4.7, "ε2": 29}, "dip_in_reflectance": {"wavelength_nm": 390, "reflectance_percent": 51}, "interband_ε2": {"0.5 eV": 39, "0.75 eV": 37, "1 eV": 37, "1.25 eV": 34, "1.5 eV": 32, "2 eV": 29, "3 eV": 20, "5 eV": 12}, "colour_CIELAB": {"L*": 80, "a*": 1, "b*": 2, "C*": 2}, "sunlight_absorbed_by_an_opaque_piece_percent": 41, "daylight_through_a_10_nm_film_percent": 16, "width_of_hyperbolic_range_eV": 0.0, "absorption_of_a_small_sphere_in_water_um2_per_um3": {"400 to 700 nm": 10, "700 to 1350 nm": 3.9}, "mean_interband_ε2_from_800_to_2500_nm": 36}, "ground_state": {"method": "r²SCAN", "program": "dft", "energy_above_hull_meV_per_atom": 126, "magnetic_order": "ferrimagnetic"}, "notes_on_the_results": {"notes": ["The free electrons' plasma energy is 4.64 eV (4.7 along a, 4.9 along b and 4.3 along c). The plasmon is given for light polarised along b, where the crystal conducts best. That polarisation's ε₁ first rises through zero at 0.94 eV, but with an ε₂ of 44 that is too damped to count as a plasmon. The lowest zero that is sharp, or has little loss, is the plasmon at 17.33 eV.", "For light polarised along b, the ε₂ of the transitions between bands is already over 1 at 0.3 eV, the lowest energy that is looked at, so no onset is given. A clear window, in which it stays under 1 just above the plasmon, is looked for only where the plasmon lies under 5 eV.", "At 633 nm, depending on the polarisation, it reflects 59% along a, 57% along b and 56% along c, a contrast of 3 points.", "The absorption of a small sphere of it in water has no strong, clear peak between 0.5 and 5 eV, but rises to 42 μm² per μm³ by 5 eV. The sphere's plasmon needs ε₁ near −3.5 and a small ε₂.", "From 2.77 eV to 3.04 eV, ε₁ is negative for one polarisation and positive for another, and that is the widest of several such stretches. But to count as hyperbolic it has to be larger in size than ε₂ in both, and no such range is 0.05 eV wide. Within that stretch it comes nearest at 2.92 eV, where ε is −1.5 + 21i along a, 2.0 + 19i along b and 0.69 + 22i along c."]}, "run_times": {"this_property": ["r²SCAN single point with independent-particle optics (4 atoms, 4,096 k-points, 2,048-point k-mesh for the optics, 72 bands, k·p interpolation between the k-points, spin-polarised): 70 s on 16 vCPUs (Intel Xeon)."]}}